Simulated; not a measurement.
{"reaction": "SbI3 + H2O → SbI2(OH) + HI", "what": "Exchange of I in antimony triiodide with H2O, in the gas", "ligands": {"OH": "hydroxo"}, "about": "Each species is calculated as one uncharged molecule in vacuum, in its lowest form found, whatever its form in a real solid, liquid or vapour. Molecules are chosen to fill series, and some have never been made.", "series": ["Exchange of I in MI3 with H2O, in the gas", "Exchange of X in SbX3 with H2O, in the gas", "Exchange of I in SbI3 with a co-reactant, in the gas"], "method": {"program": "The DFT code, in Gaussian basis sets, with all electrons and scalar relativity (X2C).", "structures": "Shapes, conformers and spins were searched with the learned potential OrbMol-v2. The lowest few of each spin were then relaxed in PBE0-D3(BJ), which also gave the harmonic vibrations. That used x2c-TZVPPall on C and H, and the energies' basis on other atoms.", "energies": "Single points on those structures, each with a search for lower electronic states, in x2c-TZVPPall (quadruple zeta from K on) with added diffuse functions, and with no counterpoise correction. Open shells are unrestricted, and so is a singlet where that lowers it. Each species has the spin that is lowest in ωB97M-V, which is the main method. ωB97M(2) is a double hybrid.", "CCSD(T)": "On restricted Hartree–Fock orbitals, in x2c-TZVPPall, plus MP2's change on going to x2c-QZVPPall with added diffuse functions. Hf to Hg instead have cc-pwCVTZ-PP and cc-pwCVQZ-PP, with core potentials. The valence is correlated, with any shells just under it, and the rest is frozen. It isn't extrapolated to a complete basis.", "thermal_terms": "An ideal gas at 1 bar, of rigid rotors with PBE0-D3(BJ)'s unscaled harmonic vibrations. The entropy of modes under about 100 cm⁻¹ is damped by Grimme's formula. Only one conformer counts, so entropies and free energies of floppy molecules are rough. All the methods share these terms, and the spin–orbit shift.", "charges_and_bond_orders": "Intrinsic charges and spin populations come from the DFT code's own form of intrinsic atomic orbitals, and bond orders are Wiberg–Mayer indices in similar orbitals.", "spin_orbit_coupling": "Its shift is that of self-consistent two-component PBE0, in a triple-zeta basis with spin–orbit core potentials on heavy atoms. A light degenerate radical has its first-order lowering instead, and a free F, Cl or Br atom has its hydride's shift plus that lowering (an atom's from the DFT code's built-in PBE atom)."}, "check_against_measurements": "This reaction counts as unchecked, as the check had too few cases like it. On 30 measured exchange enthalpies (nearly all the mean, per ligand, of replacing all of a centre's halides, methyls or hydrides with HF or water), ωB97M-V is off by a mean of 5 kJ/mol (11%), and passes the marks that were set beforehand.", "check_of_the_search": "Of 139 random reactions that were searched again, with 2.5 times the effort and other random starts, 0 of 263 species and 2 of 32 saddles came out over 4 kJ/mol lower. The largest fall in a barrier was 41 kJ/mol (13%). The reaction enthalpies moved by a mean of 0.1 kJ/mol (0.04%). That leaves out 1 whose repeat hadn't ended.", "products_less_reactants": {"enthalpy_at_298_K_kJ_per_mol": {"ωB97M-V": 60.7, "PBE0-D3(BJ)": 74.7, "r²SCAN-D4": 62.9, "ωB97M(2)": 64.2, "CCSD(T)": 67.4}, "agreement": "The 5 values agree on its sign. They span 14 kJ/mol, or 23% of ωB97M-V's.", "its_parts_kJ_per_mol": {"ωB97M-V electronic energy": 69.2, "spin–orbit shift": 2.6, "PBE0-D3(BJ) zero-point energy": -9.5, "heating to 298 K": -1.6}, "PBE0-D3(BJ)_entropy_at_298_K_J_per_mol_K": 12, "ωB97M-V_Gibbs_energy_at_1_bar_kJ_per_mol": {"298 K": 57, "500 K": 53, "700 K": 49}, "D3(BJ)_dispersion's_part_of_PBE0's_value_kJ_per_mol": 4.9}, "barrier": {"path": "One step, in the reactant's spin, in which one molecule of the co-reactant binds to the centre, and passes a hydrogen to the leaving ligand's donor atom. No other mechanism was searched, and one may be faster. Any complex of the two reactants isn't calculated here. Where a Lewis acid meets a base such as NH3 or H2O, the barrier from their complex can be higher by 100 kJ/mol or more.", "search": "It's the lowest found in 16 tries with the learned potential OrbMol-v2, refined in PBE0-D3(BJ). It was followed downhill to both sides in PBE0-D3(BJ) too.", "check_against_measurements": "This kind of step is unchecked, as the check had no such case. A check on 9 measured activation energies (of β-hydride elimination from alkyls of B, Al and Ga, and of the decay of SiH4, Si2H6 and GeH4) missed its marks, as only 5 gave a saddle in PBE0. With ωB97M-V added for such saddles, 9 of the same cases give one, and ωB97M-V is off by a mean of 10 kJ/mol (6.3%), and most on Si2H6, whose saddle lies under its products. Its changes between like molecules are 83% off, and too few are clear for a verdict.", "from_the_separate_reactants_to_the_saddle_without_tunnelling": {"enthalpy_at_298_K_kJ_per_mol": {"ωB97M-V": 63.7, "PBE0-D3(BJ)": 62.0, "r²SCAN-D4": 50.8, "ωB97M(2)": 65.3, "CCSD(T)": 68.2}, "agreement": "The 5 values agree on its sign. They span 17 kJ/mol, or 27% of ωB97M-V's.", "its_parts_kJ_per_mol": {"ωB97M-V electronic energy": 74.2, "spin–orbit shift": 2.7, "PBE0-D3(BJ) zero-point energy": -8.3, "heating to 298 K": -4.9}, "PBE0-D3(BJ)_entropy_at_298_K_J_per_mol_K": -138, "ωB97M-V_Gibbs_energy_at_1_bar_kJ_per_mol": {"298 K": 105, "500 K": 134, "700 K": 162}, "D3(BJ)_dispersion's_part_of_PBE0's_value_kJ_per_mol": -7.0}, "saddle_in_PBE0-D3(BJ)": {"imaginary_wavenumber_cm⁻¹": 431, "breaking": [{"bond": "O–H", "length_Å": 1.409, "order": 0.26}, {"bond": "Sb–I", "length_Å": 3.521, "order": 0.14}], "forming": [{"bond": "I–H", "length_Å": 1.76, "order": 0.69}, {"bond": "Sb–O", "length_Å": 2.026, "order": 0.63}], "moving_hydrogen's_intrinsic_charge_e": 0.17, "centre's_intrinsic_charge_e": 0.89, "atoms_Å": "Sb 0.000 0.000 0.000; I 0.696 -2.058 -1.657; I -0.371 3.412 0.787; I 2.060 -0.207 1.746; O 0.867 1.381 -1.202; H 0.502 2.514 -0.449; H 1.809 1.237 -1.352"}}, "rates": {"method": "Transition-state theory for this one path, with no tunnelling or recrossing, for a free precursor molecule in 100 Pa of the co-reactant. It's capped where the step or its reverse would outrun the collisions of hard spheres 5 Å across. Where the two bind by over about 90 kJ/mol, most of the precursor can be held as their complex, and reacts more slowly than this. It's the forward rate alone, in the high-pressure limit, so a small molecule at a reactor's pressure can be far slower, and a surface far faster. The rates aren't checked against measurements, and an error of 10 kJ/mol changes one 8-fold at 300 °C. The methods share their entropies, whose error can be tenfold too, and isn't in the spread.", "200 °C": {"log10_of_the_rate_per_s": {"ωB97M-V": -4.4, "PBE0-D3(BJ)": -4.2, "r²SCAN-D4": -2.9, "ωB97M(2)": -4.5, "CCSD(T)": -4.9}, "spread_across_methods_in_powers_of_ten": 1.9, "in_ωB97M-V": {"set_by": "the saddle", "ΔH_kJ_per_mol": 64, "log10_of_the_prefactor_of_exp(−ΔH/RT)_per_s": 2.7}}, "300 °C": {"log10_of_the_rate_per_s": {"ωB97M-V": -3.1, "PBE0-D3(BJ)": -2.9, "r²SCAN-D4": -1.9, "ωB97M(2)": -3.2, "CCSD(T)": -3.5}, "spread_across_methods_in_powers_of_ten": 1.6, "in_ωB97M-V": {"set_by": "the saddle", "ΔH_kJ_per_mol": 65, "log10_of_the_prefactor_of_exp(−ΔH/RT)_per_s": 2.9}}, "400 °C": {"log10_of_the_rate_per_s": {"ωB97M-V": -2.2, "PBE0-D3(BJ)": -2.0, "r²SCAN-D4": -1.2, "ωB97M(2)": -2.3, "CCSD(T)": -2.5}, "spread_across_methods_in_powers_of_ten": 1.3, "in_ωB97M-V": {"set_by": "the saddle", "ΔH_kJ_per_mol": 66, "log10_of_the_prefactor_of_exp(−ΔH/RT)_per_s": 3.0}}}, "species": [{"species": "SbI3", "name": "antimony triiodide", "formula": "I3Sb", "spin": "singlet", "starts_relaxed": {"by the learned potential": 16, "by DFT, until clearly higher": 3}, "in_PBE0-D3(BJ)": {"bonds_to_the_centre": [{"ligand": "I", "count": 3, "distances_Å": {"Sb–I": 2.716}, "bond_order": 0.96, "relaxed_force_constant_N_per_m": 142, "ligand's_intrinsic_charge_e": -0.19}], "angles_degrees": {"I–Sb–I": [99]}, "centre's_charge_e": {"intrinsic": 0.58, "Bader": 0.99}, "dipole_moment_D": 1.47, "highest_filled_level_eV": -7.5, "orbital_gap_eV": 4.8, "zero_point_energy_kJ_per_mol": 4.7, "entropy_at_298_K_J_per_mol_K": 388, "strongest_harmonic_infrared_bands_[cm⁻¹,km/mol]": [[199, 66]], "atoms_Å": "Sb 0.000 0.000 0.000; I 2.210 -1.335 -0.842; I 1.096 2.445 0.441; I -0.116 -0.906 2.558"}}, {"species": "H2O", "name": "water", "formula": "H2O", "smiles": "O", "spin": "singlet"}, {"species": "SbI2(OH)", "name": "hydroxodiiodoantimony", "formula": "HI2OSb", "spin": "singlet", "starts_relaxed": {"by the learned potential": 24, "by DFT, until clearly higher": 3}, "in_PBE0-D3(BJ)": {"bonds_to_the_centre": [{"ligand": "I", "count": 2, "distances_Å": {"Sb–I": 2.726}, "bond_order": 0.94, "relaxed_force_constant_N_per_m": 140, "ligand's_intrinsic_charge_e": -0.23}, {"ligand": "OH", "count": 1, "distances_Å": {"Sb–O": 1.942}, "bond_order": 0.8, "relaxed_force_constant_N_per_m": 331, "ligand's_intrinsic_charge_e": -0.45}], "angles_degrees": {"I–Sb–I": [98], "I–Sb–O": [98]}, "centre's_charge_e": {"intrinsic": 0.92, "Bader": 1.35}, "dipole_moment_D": 0.81, "highest_filled_level_eV": -7.61, "orbital_gap_eV": 5.28, "zero_point_energy_kJ_per_mol": 37.9, "entropy_at_298_K_J_per_mol_K": 382, "strongest_harmonic_infrared_bands_[cm⁻¹,km/mol]": [[200, 24], [242, 143], [628, 101], [872, 78], [3865, 70]], "atoms_Å": "Sb 0.000 0.000 0.000; I 1.321 -1.877 1.470; I 1.637 2.115 0.518; O -1.410 0.414 1.270; H -1.097 0.603 2.159"}}, {"species": "HI", "name": "hydrogen iodide", "formula": "HI", "smiles": "I", "spin": "singlet"}], "run_times": ["search over shapes, conformers and spins, with the learned potential OrbMol-v2, 4 runs (2 to 5 atoms): 10 to 29 s each on 4 vCPUs (AMD EPYC).", "PBE0-D3(BJ) relaxations and vibrations, in the DFT code, 4 runs (2 to 5 atoms): 7 to 647 s each on 4 vCPUs (AMD EPYC).", "single points in four functionals, with PBE0's charges and bond orders, in the DFT code, 4 runs (2 to 5 atoms): 8 to 153 s each on 4 vCPUs (AMD EPYC).", "PBE0 single points without and with spin–orbit coupling, in the DFT code, 5 runs (2 to 7 atoms): 3 to 18 s each on 4 vCPUs (AMD EPYC).", "CCSD(T) in a triple-zeta basis, and MP2 in a quadruple-zeta one, in the DFT code, 3 runs (4 to 7 atoms): 21 to 90 s each on 16 vCPUs (AMD EPYC).", "CCSD(T) in a triple-zeta basis, and MP2 in a quadruple-zeta one, in the DFT code, 2 runs (2 to 3 atoms): 3 s each on 4 vCPUs (AMD EPYC).", "search for the saddle point, with the learned potential OrbMol-v2 (7 atoms): 82 s on 4 vCPUs (Intel Xeon).", "PBE0-D3(BJ) saddle search and vibrations, in the DFT code (7 atoms): 757 s on 8 vCPUs (AMD EPYC).", "single points in four functionals, with PBE0's charges and bond orders, in the DFT code (7 atoms): 133 s on 8 vCPUs (AMD EPYC)."]}